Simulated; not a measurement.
{"formula": "RbGdZnS3", "space_group": "Cmcm", "property": "effective masses", "method": {"name": "r²SCAN+rVV10 without spin–orbit coupling or phonons, as the bare bands' conductivity masses, averaged over each edge's carriers at 300 K", "program": "The DFT code and BoltzTraP2 26.3.1", "known_error": "We have no test on magnets, whose masses depend strongly on the functional."}, "notes": ["A carrier's mass is the harmonic mean over directions.", "The distance to the next band is the least at one k-point, among the states within 0.1 eV of the edge.", "Spin–orbit coupling on its heavy atoms can change the masses markedly.", "The moments are held in their order, which a real crystal may have lost at 300 K. Another order, even of nearly the same energy, can halve or double a heavy mass.", "The remaining notes are on the crystal's structure and ground state.", "The gap in r²SCAN+rVV10 is typically 20 to 30% too narrow, by our tests.", "r²SCAN+rVV10 can choose the wrong magnetic order, or give one to a crystal that really has none."], "values": {"electron_mass_mₑ": 1.8, "electron_masses_by_direction_mₑ": {"along a": 1.0, "along c": 2.3, "along b": 3.7}, "electron_density_of_states_mass_mₑ": 1.6, "effective_density_of_conduction_states_at_300_K_per_cm3": 5.2e+19, "distance_to_the_next_conduction_band_of_its_spin_eV": 0.02, "hole_mass_mₑ": 1.0, "hole_masses_by_direction_mₑ": {"along a": 0.4, "along b": 4.3, "along c": 5.6}, "hole_density_of_states_mass_mₑ": 1.8, "effective_density_of_valence_states_at_300_K_per_cm3": 6.2e+19, "distance_to_the_next_valence_band_of_its_spin_eV": 0.0}, "structure": {"cell": {"a": 4.007, "b": 14.465, "c": 10.604}, "sites": [["Rb", "4c", 0, 0.2593, 0.25], ["Gd", "4a", 0, 0, 0], ["Zn", "4c", 0, 0.5402, 0.25], ["S", "4c", 0, 0.9439, 0.25], ["S", "8f", 0, 0.3774, 0.5647]], "relaxed_in": "r²SCAN+rVV10", "starting_structure": "a calculated one from the Alexandria database"}, "ground_state": {"method": "r²SCAN+rVV10", "program": "dft", "energy_above_hull_meV_per_atom": 10, "magnetic_order": "antiferromagnetic"}, "notes_on_the_results": {"notes": ["The magnetic cell is twice as large as the crystal's primitive cell. That folds the bands, so the next band can be the same one, brought from another wavevector."]}, "run_times": {"this_property": ["r²SCAN+rVV10 single point with band energies, 6 runs (24 atoms, 72 k-points, spin-polarised): from 50 s (bands at 32 k-points) to 3.8 min (bands at 320 k-points) on 16 vCPUs (Intel Xeon), summing to 13 min.", "BoltzTraP2, band interpolation and Boltzmann transport (24 atoms, 42 bands, 563 irreducible k-points): 30 s on 4 vCPUs (Intel Xeon).", "Together these used 3.5 vCPU-hours."]}}